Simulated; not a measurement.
{"case": "P in place of Si at the interface of Er₃Si₅(0001) on Si(111)", "method": "The results below are calculated by density functional theory, and not measured. Each follows the name of its functional. The learned potential PET-MAD relaxed 221 starting structures. From its lowest, undistorted sites and displacements of the best, r²SCAN in our DFT code (PAW, 500 eV, Gaussian smearing of 0.1 eV) relaxed 18 to 0.02 eV/Å on a shifted 3×2 k-mesh, and gave the listed sites' values on 6×4. The slab has a dipole correction. Its two ends are held, at the distance that PET-MAD's relaxation or else the clean cell gave, unless r²SCAN's stress across it was over 0.3 GPa and so reset that. HSE06, also in our DFT code, ran on the whole cell at r²SCAN's structures. Its value is its difference from r²SCAN on 2×1, added to r²SCAN's. Band edges are the bulk crystal's in the same functional, placed in the cell by the potential at its atoms. For the lower density, only each region's lowest site, and any undistorted rival of a distorted one, were relaxed again by r²SCAN in a wider cell, with spin where they had it and values on 3×3. The meshes leave a change of under about 0.03 eV between the densities unresolved. Er is trivalent, with its 4f shell in the core, and PET-MAD was given Y in its place. A site has spin only where a moment is given. Nothing has spin–orbit coupling.", "check_against_measurements": "This method failed its check against measurements: r²SCAN missed 14 segregation and partition energies at silicides and germanides by 0.46 eV (root mean square), against 0.28 eV for guessing zero, though nearly all of those rest on one study each and about half weren't at equilibrium. Its shifts at the lowest site missed 22 measured changes in the effective barrier, mostly at unknown densities of dopant, by 0.26 eV, against 0.29 eV for guessing no change, and had the right sign for only 11 of the 15 that were 0.1 eV or more. No measurement tested the segregation energy from the semiconductor's interior, which site is lowest, the barriers themselves, or any value in HSE06 or at the lower density.", "numerical_checks": "In 24 cases at contacts, r²SCAN single points in VASP came within 0.08 eV of our DFT code's for one segregation energy each and any shift, and a finer k-mesh moved those by up to 0.04 eV. A longer search found no lower site for that energy but for a form of Se in Si that only a dense sheet can take. A slab thinner by a fifth moved four dopants' energies at one contact by up to 0.07 eV from the semiconductor's interior and 0.13 eV from the metal's.", "limits": "This is one ordered interface at 0 K, with one dopant atom in each cell. It has no steps, dislocations, vacancies, clusters or second phases, which can dominate a real sample, and nothing tests whether so much of the dopant would dissolve.", "interface": "Calculated figures here are r²SCAN's, unless another method is named. Er₃Si₅ (AlB₂ type with ordered vacancies, space group P-62m, with a = 6.52 and c = 4.12 Å before straining) is laid with its (0001) face on Si(111), and its [−1 0 1 0] direction along the semiconductor's [1 0 −1]. The semiconductor has r²SCAN's own lattice, and the contact is strained to fit it, by +2.2% both along that direction and across it. This orientation was picked because it fits a small cell, and needn't be the one in which a real film grows. The Si ends in a plane of 6 Si. The next plane has 6 Er, and the one over it 10 Si. The bonds from the semiconductor to the contact, up to 1.2 times the sum of the covalent radii, are 24 Si–Er of 2.98 to 3.06 Å. The slab has 29 Å of the semiconductor under 14 Å of the contact. The contact's far face is held on the strained crystal's sites, and is bare. Hydrogen closes every bond of the semiconductor's far face. The learned potential PET-MAD searched over where each crystal ends and how the two lie, with single atoms of Er and Si added or removed, and r²SCAN relaxed 4 of its lowest structures. The lowest of those was taken. Short anneals with that potential then found no lower arrangement of the same atoms. Er has its 4f shell in the core, and in that search the learned potential treated it as yttrium. The search may have missed a lower structure, and kept only abrupt ones, so any mixing or further reaction of the two crystals is left out. The structure wasn't compared with a measured one.", "definitions": "The segregation energy is that of the cell with P on the lowest site found at the interface, less that with it on the lowest found in one side's interior, both in place of Si. It is negative where the dopant prefers the interface, which reaches from about 4.5 Å under the boundary to 4.0 Å over it. The boundary is the height at which Si, below, meets Er₃Si₅. The energies in sites count from that lowest site at the interface. Every cell is neutral and has one dopant, so in an interior too the dopants form a sheet. Its carriers can pass to the other side, 1 to 2 nm away, so that reference isn't a bulk crystal's at a set Fermi level. The shift is the doped cell's barrier for electrons less the clean cell's, from the electrostatic potential at the deep atoms of each side, so that it includes any band bending in the first 1 to 2 nm. The barrier for holes changes by as much the other way. A barrier lies between the Fermi level and a band edge of bulk Si, and is negative where the Fermi level is in that band. P was also tried in place of Er or as an interstitial, with DFT only where the potential put that near the lowest. Sites that replace different atoms are compared at the chemical potentials that the crystals Si and Er₃Si₅ set.", "warnings": ["HSE06 had a coarse k-mesh here, on which other contacts' shifts were up to about 0.1 eV off.", "Some of these results are doubtful; see the notes after them."], "dopant_density_in_1e14_per_cm2": 1.3, "segregation_energy_eV": {"from the interior of Si": {"r2SCAN": -0.8, "HSE06": -0.86}, "from the interior of Er₃Si₅": {"r2SCAN": 0.05, "HSE06": 0.03}}, "electron_barrier_shift_eV": {"r2SCAN": 0.01, "HSE06": 0.0}, "lowest_site_at_the_interface": {"relaxed_in": "r2SCAN", "place": "the second atomic layer of Er₃Si₅", "sort": "in place of Si", "height_over_the_boundary_A": 3.1, "neighbours": "2 Si at 2.37 to 2.38 Å and 6 Er at 2.91 to 3.02 Å", "replaces_atom": 130}, "partition_energy_eV": {"inside Er₃Si₅ less inside Si": {"r2SCAN": -0.85, "HSE06": -0.89}}, "barriers_eV": {"r2SCAN": {"clean": {"for electrons": 0.1, "for holes": 0.68}, "doped": {"for electrons": 0.11, "for holes": 0.67}}, "HSE06": {"clean": {"for electrons": 0.18, "for holes": 0.97}, "doped": {"for electrons": 0.18, "for holes": 0.97}}}, "at_a_lower_density_in_r2SCAN": {"dopant_density_in_1e14_per_cm2": 0.65, "segregation_energy_eV": {"from the interior of Si": -0.78, "from the interior of Er₃Si₅": -0.15}, "electron_barrier_shift_eV": 0.01, "neighbours_at_the_interface": "2 Si at 2.37 Å and 6 Er at 2.92 to 3.03 Å"}, "sites": [{"relaxed_in": "r2SCAN", "place": "the interior of Si", "sort": "in place of Si", "height_over_the_boundary_A": -14.5, "neighbours": "4 Si at 2.34 to 2.35 Å", "replaces_atom": 52, "counts_as_the_interface": false, "energy_eV": {"r2SCAN": 0.8, "HSE06": 0.86}, "raises_the_upper_ends_levels_against_the_lowers_by_eV": {"r2SCAN": 0.15}}, {"relaxed_in": "r2SCAN", "place": "the sixth atomic layer of Si", "sort": "in place of Si", "height_over_the_boundary_A": -8.2, "neighbours": "4 Si at 2.34 to 2.35 Å", "replaces_atom": 56, "counts_as_the_interface": false, "energy_eV": {"r2SCAN": 0.78}}, {"relaxed_in": "r2SCAN", "place": "the third atomic layer of Si", "sort": "in place of Si", "height_over_the_boundary_A": -4.3, "neighbours": "4 Si at 2.34 Å", "replaces_atom": 104, "counts_as_the_interface": true, "energy_eV": {"r2SCAN": 0.72, "HSE06": 0.72}, "electron_barrier_shift_eV": {"r2SCAN": -0.09, "HSE06": -0.17}}, {"relaxed_in": "r2SCAN", "place": "the second atomic layer of Si", "sort": "in place of Si", "height_over_the_boundary_A": -1.9, "neighbours": "4 Si at 2.32 to 2.41 Å and 1 Er at 3.00 Å", "replaces_atom": 105, "counts_as_the_interface": true, "energy_eV": {"r2SCAN": 0.74}, "electron_barrier_shift_eV": {"r2SCAN": -0.08}}, {"relaxed_in": "r2SCAN", "place": "the first atomic layer of Si", "sort": "in place of Si", "height_over_the_boundary_A": -1.1, "neighbours": "3 Si at 2.37 to 2.41 Å and 3 Er at 3.05 to 3.06 Å", "replaces_atom": 110, "counts_as_the_interface": true, "energy_eV": {"r2SCAN": 0.31}, "electron_barrier_shift_eV": {"r2SCAN": -0.08}}, {"relaxed_in": "r2SCAN", "place": "the interface", "sort": "as an interstitial", "height_over_the_boundary_A": 3.0, "neighbours": "2 Si at 2.36 to 2.39 Å and 6 Er at 2.84 to 3.24 Å", "largest_move_of_another_atom_A": 1.9, "counts_as_the_interface": true, "energy_eV": {"r2SCAN": 0.09}, "electron_barrier_shift_eV": {"r2SCAN": -0.11}}, {"relaxed_in": "r2SCAN", "place": "the second atomic layer of Er₃Si₅", "sort": "in place of Si", "height_over_the_boundary_A": 3.1, "neighbours": "2 Si at 2.37 to 2.38 Å and 6 Er at 2.91 to 3.02 Å", "replaces_atom": 130, "counts_as_the_interface": true, "energy_eV": {"r2SCAN": 0.0, "HSE06": 0.0}, "electron_barrier_shift_eV": {"r2SCAN": 0.01, "HSE06": 0.0}}, {"relaxed_in": "r2SCAN", "place": "the interior of Er₃Si₅", "sort": "in place of Si", "height_over_the_boundary_A": 7.1, "neighbours": "2 Si at 2.43 Å and 6 Er at 2.94 to 3.01 Å", "replaces_atom": 149, "largest_move_of_another_atom_A": 1.3, "counts_as_the_interface": false, "energy_eV": {"r2SCAN": -0.05, "HSE06": -0.03}}], "change_in_an_electrons_potential_energy": {"about": "In r²SCAN, with the dopant on that lowest site: the median over the other atoms in slices of 4 Å, against the deep atoms of Si.", "height_over_the_boundary_A": [-30, -27, -23, -18, -14, -10, -6, -1, 2, 6, 10, 14], "eV": [0.0, 0.0, 0.0, 0.0, 0.0, 0.0, 0.0, -0.01, -0.02, 0.01, 0.0, -0.01]}, "structures": {"about": "Cartesian positions in Å, both relaxed in r²SCAN. The doped one has the lowest site at the interface, and began from PET-MAD's relaxed structure. Atoms count from 1.", "cell": [[0.0, 6.6678, 0.0], [-11.5489, 0.0, 0.0], [0.0, 0.0, 59.832]], "boundary_z": 38.17, "held_atoms": [1, 2, 8, 9, 15, 16, 22, 23, 29, 30, 36, 37, 43, 44, 45, 46, 47, 48, 162, 163, 164, 165, 166, 167, 168, 169, 183, 184, 185, 186, 187, 188, 189, 190], "clean": ["Si -1.924 3.334 7.995", "Si 0.001 4.446 8.755", "Si 0.000 4.446 11.109", "Si -9.624 5.557 11.896", "Si -9.624 5.557 14.252", "Si -7.699 0.000 15.038", "Si -7.699 0.000 17.395", "Si -3.849 0.000 7.995", "Si -1.924 1.112 8.755", "Si -1.924 1.112 11.109", "Si 0.000 2.223 11.896", "Si 0.000 2.223 14.252", "Si -9.624 3.334 15.038", "Si -9.624 3.333 17.395", "Si -9.623 3.334 7.995", "Si -7.699 4.446 8.755", "Si -7.699 4.446 11.109", "Si -5.774 5.557 11.896", "Si -5.774 5.557 14.252", "Si -3.849 0.000 15.038", "Si -3.849 0.000 17.395", "Si 0.001 0.000 7.995", "Si -9.623 1.112 8.755", "Si -9.624 1.112 11.109", "Si -7.699 2.223 11.896", "Si -7.699 2.223 14.252", "Si -5.774 3.334 15.038", "Si -5.774 3.333 17.395", "Si -5.774 3.334 7.995", "Si -3.849 4.446 8.755", "Si -3.849 4.446 11.109", "Si -1.924 5.557 11.896", "Si -1.924 5.557 14.252", "Si 0.000 0.000 15.038", "Si 0.000 0.000 17.395", "Si -7.699 0.000 7.995", "Si -5.774 1.112 8.755", "Si -5.774 1.112 11.109", "Si -3.849 2.223 11.896", "Si -3.849 2.223 14.252", "Si -1.925 3.334 15.038", "Si -1.925 3.333 17.395", "H -1.925 3.335 6.500", "H -3.849 0.000 6.500", "H -9.623 3.334 6.500", "H 0.000 0.001 6.500", "H -5.774 3.334 6.500", "H -7.699 0.000 6.500", "Si -5.774 1.110 18.181", "Si -5.774 1.111 20.538", "Si -3.850 2.221 21.324", "Si -3.850 2.221 23.681", "Si -1.925 3.332 24.467", "Si -1.925 3.333 26.825", "Si 0.000 4.443 27.610", "Si 0.000 4.443 29.968", "Si -9.625 5.554 30.754", "Si -7.699 4.444 18.181", "Si -7.699 4.444 20.538", "Si -5.774 5.555 21.324", "Si -5.775 5.555 23.681", "Si -3.850 -0.002 24.467", "Si -3.850 -0.002 26.825", "Si -1.925 1.110 27.611", "Si -1.925 1.110 29.968", "Si 0.000 2.220 30.754", "Si -1.925 1.111 18.181", "Si -1.925 1.111 20.538", "Si 0.000 2.221 21.324", "Si 0.000 2.221 23.682", "Si -9.624 3.332 24.467", "Si -9.624 3.332 26.825", "Si -7.700 4.444 27.610", "Si -7.700 4.444 29.968", "Si -5.775 5.554 30.754", "Si -3.850 4.444 18.181", "Si -3.850 4.444 20.538", "Si -1.925 5.555 21.324", "Si -1.925 5.555 23.681", "Si 0.000 -0.002 24.467", "Si 0.000 -0.002 26.825", "Si -9.624 1.109 27.611", "Si -9.624 1.109 29.968", "Si -7.700 2.221 30.752", "Si -9.624 1.110 18.181", "Si -9.624 1.111 20.538", "Si -7.699 2.221 21.324", "Si -7.699 2.221 23.681", "Si -5.775 3.332 24.467", "Si -5.775 3.332 26.825", "Si -3.850 4.443 27.610", "Si -3.850 4.443 29.968", "Si -1.925 5.554 30.752", "Si 0.000 4.444 18.181", "Si 0.000 4.444 20.538", "Si -9.624 5.555 21.324", "Si -9.624 5.555 23.682", "Si -7.699 -0.001 24.467", "Si -7.699 -0.001 26.825", "Si -5.775 1.109 27.611", "Si -5.775 1.109 29.968", "Si -3.850 2.220 30.754", "Si -9.625 5.554 33.113", "Si -7.700 -0.002 33.888", "Si -7.700 0.003 36.228", "Si -5.781 1.114 37.136", "Si 0.000 2.220 33.113", "Si -9.624 3.330 33.888", "Si -9.623 3.334 36.231", "Si -7.700 4.441 37.131", "Si -5.775 5.554 33.113", "Si -3.849 6.664 33.888", "Si -3.849 6.668 36.231", "Si -1.926 1.107 37.131", "Si -7.700 2.220 33.110", "Si -5.776 3.330 33.888", "Si -5.777 3.334 36.231", "Si -3.844 4.448 37.136", "Si -1.925 5.554 33.110", "Si -0.002 6.664 33.888", "Si -0.002 6.668 36.231", "Si -9.619 1.114 37.136", "Si -3.850 2.220 33.113", "Si -1.925 3.332 33.888", "Si -1.926 3.336 36.228", "Si -0.007 4.448 37.136", "Er -11.511 0.023 39.209", "Er -3.890 0.024 39.209", "Er -1.926 3.289 39.208", "Si -9.347 1.273 41.216", "Si -6.054 1.273 41.216", "Si -1.926 0.789 41.214", "Si -3.851 2.220 41.129", "Si -0.001 2.220 41.129", "Er -11.434 0.065 43.206", "Er -3.966 0.065 43.206", "Er -1.926 3.200 43.209", "Er -5.736 3.358 39.209", "Er -9.664 3.357 39.209", "Er -7.700 6.623 39.208", "Si -3.572 4.607 41.216", "Si -0.280 4.607 41.216", "Si -7.700 4.123 41.214", "Si -9.625 5.554 41.129", "Si -5.775 5.554 41.129", "Er -5.660 3.399 43.206", "Er -9.741 3.399 43.206", "Er -7.700 6.534 43.209", "Si -9.352 1.268 45.236", "Si -6.048 1.268 45.236", "Si -1.926 0.802 45.242", "Si -3.853 2.220 45.224", "Si 0.001 2.220 45.224", "Er -11.441 0.059 47.251", "Er -3.960 0.059 47.251", "Er -1.926 3.209 47.247", "Si -9.345 1.273 49.281", "Si -6.056 1.273 49.281", "Si -1.926 0.784 49.284", "Si -3.853 2.217 49.299", "Si 0.000 2.217 49.299", "Er -11.448 0.056 51.309", "Er -3.954 0.056 51.309", "Er -1.926 3.212 51.309", "Si -9.344 1.270 53.332", "Si -6.057 1.270 53.332", "Si -1.926 0.783 53.332", "Si -3.851 2.219 53.332", "Si -0.002 2.219 53.332", "Si -3.578 4.602 45.236", "Si -0.274 4.602 45.236", "Si -7.701 4.136 45.242", "Si -9.627 5.554 45.224", "Si -5.773 5.553 45.224", "Er -5.667 3.393 47.251", "Er -9.734 3.393 47.251", "Er -7.701 6.543 47.247", "Si -3.571 4.607 49.281", "Si -0.282 4.607 49.281", "Si -7.701 4.118 49.284", "Si -9.627 5.551 49.299", "Si -5.774 5.551 49.299", "Er -5.673 3.390 51.309", "Er -9.728 3.390 51.309", "Er -7.701 6.546 51.309", "Si -3.570 4.604 53.332", "Si -0.283 4.604 53.332", "Si -7.701 4.117 53.332", "Si -9.626 5.553 53.332", "Si -5.776 5.553 53.332"], "doped": ["Si -1.924 3.334 8.016", "Si 0.001 4.446 8.776", "Si 0.001 4.445 11.131", "Si -9.623 5.556 11.918", "Si -9.623 5.556 14.274", "Si -7.699 -0.001 15.060", "Si -7.699 -0.001 17.418", "Si -3.849 0.000 8.017", "Si -1.924 1.112 8.776", "Si -1.924 1.112 11.131", "Si 0.001 2.222 11.917", "Si 0.001 2.222 14.274", "Si -9.623 3.333 15.060", "Si -9.623 3.332 17.418", "Si -9.623 3.334 8.016", "Si -7.699 4.446 8.776", "Si -7.699 4.446 11.131", "Si -5.774 5.556 11.917", "Si -5.774 5.556 14.274", "Si -3.849 -0.001 15.060", "Si -3.849 -0.001 17.418", "Si 0.001 0.000 8.017", "Si -9.623 1.112 8.776", "Si -9.623 1.112 11.131", "Si -7.699 2.223 11.918", "Si -7.699 2.222 14.274", "Si -5.774 3.333 15.060", "Si -5.774 3.332 17.418", "Si -5.774 3.334 8.017", "Si -3.849 4.446 8.776", "Si -3.849 4.445 11.131", "Si -1.924 5.556 11.917", "Si -1.924 5.556 14.274", "Si 0.001 -0.001 15.060", "Si 0.001 -0.001 17.418", "Si -7.699 0.000 8.016", "Si -5.774 1.112 8.776", "Si -5.774 1.112 11.131", "Si -3.849 2.222 11.917", "Si -3.849 2.222 14.274", "Si -1.924 3.333 15.060", "Si -1.924 3.332 17.418", "H -1.924 3.335 6.521", "H -3.849 0.000 6.522", "H -9.623 3.334 6.522", "H 0.000 0.001 6.522", "H -5.774 3.334 6.522", "H -7.699 0.000 6.522", "Si -5.774 1.109 18.204", "Si -5.774 1.109 20.561", "Si -3.849 2.220 21.347", "Si -3.849 2.220 23.705", "Si -1.924 3.331 24.491", "Si -1.924 3.331 26.848", "Si 0.001 4.441 27.634", "Si 0.001 4.441 29.992", "Si -9.623 5.551 30.777", "Si -7.699 4.443 18.204", "Si -7.699 4.443 20.561", "Si -5.774 5.554 21.347", "Si -5.774 5.553 23.704", "Si -3.849 -0.004 24.490", "Si -3.849 -0.004 26.848", "Si -1.924 1.108 27.634", "Si -1.924 1.108 29.991", "Si 0.002 2.217 30.776", "Si -1.924 1.109 18.204", "Si -1.924 1.109 20.561", "Si 0.001 2.220 21.347", "Si 0.001 2.220 23.705", "Si -9.623 3.330 24.491", "Si -9.623 3.330 26.848", "Si -7.698 4.441 27.634", "Si -7.698 4.440 29.992", "Si -5.774 5.552 30.778", "Si -3.849 4.443 18.204", "Si -3.849 4.443 20.561", "Si -1.924 5.554 21.347", "Si -1.924 5.553 23.704", "Si 0.001 -0.004 24.490", "Si 0.000 -0.004 26.848", "Si -9.623 1.107 27.633", "Si -9.623 1.106 29.990", "Si -7.699 2.216 30.776", "Si -9.623 1.109 18.204", "Si -9.623 1.109 20.561", "Si -7.699 2.220 21.347", "Si -7.698 2.220 23.705", "Si -5.774 3.330 24.491", "Si -5.773 3.330 26.849", "Si -3.849 4.441 27.635", "Si -3.849 4.442 29.993", "Si -1.923 5.554 30.777", "Si 0.001 4.443 18.204", "Si 0.001 4.443 20.561", "Si -9.623 5.554 21.347", "Si -9.623 5.553 23.705", "Si -7.698 -0.004 24.490", "Si -7.698 -0.004 26.848", "Si -5.773 1.107 27.634", "Si -5.774 1.106 29.991", "Si -3.850 2.218 30.778", "Si -9.621 5.550 33.135", "Si -7.700 -0.006 33.918", "Si -7.697 -0.005 36.263", "Si -5.789 1.110 37.170", "Si 0.003 2.217 33.134", "Si -9.622 3.327 33.912", "Si -9.617 3.337 36.255", "Si -7.699 4.438 37.169", "Si -5.776 5.551 33.137", "Si -3.851 6.662 33.911", "Si -3.858 6.665 36.252", "Si -1.929 1.102 37.140", "Si -7.699 2.215 33.134", "Si -5.777 3.327 33.912", "Si -5.781 3.328 36.255", "Si -3.846 4.443 37.150", "Si -1.923 5.554 33.136", "Si 0.004 6.662 33.914", "Si 0.004 6.664 36.257", "Si -9.608 1.117 37.163", "Si -3.850 2.218 33.136", "Si -1.922 3.330 33.905", "Si -1.919 3.335 36.243", "Si 0.001 4.445 37.166", "Er -11.520 0.042 39.233", "Er -3.880 0.018 39.229", "Er -1.945 3.284 39.200", "P -9.549 1.156 41.228", "Si -5.998 1.250 41.225", "Si -1.920 0.753 41.233", "Si -3.831 2.228 41.145", "Si -0.077 2.313 41.140", "Er -11.438 0.068 43.208", "Er -3.966 0.061 43.214", "Er -1.932 3.202 43.233", "Er -5.736 3.349 39.226", "Er -9.653 3.307 39.243", "Er -7.733 6.640 39.279", "Si -3.540 4.621 41.236", "Si -0.491 4.723 41.222", "Si -7.697 4.154 41.215", "Si -9.687 5.459 41.134", "Si -5.755 5.542 41.136", "Er -5.669 3.399 43.208", "Er -9.733 3.368 43.185", "Er -7.728 6.548 43.170", "Si -9.312 1.290 45.218", "Si -6.076 1.276 45.227", "Si -1.924 0.809 45.255", "Si -3.866 2.213 45.229", "Si 0.016 2.216 45.234", "Er -11.437 0.059 47.250", "Er -3.966 0.055 47.250", "Er -1.926 3.216 47.246", "Si -9.344 1.274 49.280", "Si -6.057 1.272 49.282", "Si -1.926 0.778 49.280", "Si -3.852 2.216 49.298", "Si -0.002 2.216 49.302", "Er -11.448 0.056 51.309", "Er -3.954 0.056 51.309", "Er -1.926 3.212 51.309", "Si -9.344 1.270 53.332", "Si -6.057 1.270 53.332", "Si -1.926 0.783 53.332", "Si -3.851 2.219 53.332", "Si -0.001 2.219 53.332", "Si -3.609 4.589 45.244", "Si -0.248 4.591 45.234", "Si -7.710 4.110 45.235", "Si -9.613 5.559 45.217", "Si -5.798 5.553 45.214", "Er -5.672 3.390 47.252", "Er -9.733 3.395 47.256", "Er -7.703 6.540 47.251", "Si -3.569 4.608 49.280", "Si -0.284 4.608 49.279", "Si -7.702 4.119 49.286", "Si -9.628 5.551 49.304", "Si -5.774 5.550 49.300", "Er -5.673 3.390 51.309", "Er -9.728 3.390 51.309", "Er -7.701 6.546 51.309", "Si -3.570 4.604 53.332", "Si -0.283 4.604 53.332", "Si -7.701 4.117 53.332", "Si -9.626 5.553 53.332", "Si -5.776 5.553 53.332"]}, "notes_on_the_results": {"warnings": ["On some of the other sites r²SCAN's Fermi level reaches a band edge, which limits their shifts.", "In r²SCAN the segregation energy from Er₃Si₅ changes by −0.20 eV at the lower density, so the main value isn't a lone dopant's.", "5 of the relaxed structures had rearranged the cell in a way that also lowers the clean one, and were set aside. So the clean structure isn't the lowest of its composition."]}, "run_times": ["r²SCAN relaxation in our DFT code, 27 runs (190 to 191 atoms): 177 to 511 s each on 16 vCPUs (AMD EPYC).", "search of the dopant's sites with the learned potential PET-MAD (190 atoms): 790 s on 16 vCPUs (AMD EPYC).", "r²SCAN single point in our DFT code, 18 runs (2 to 191 atoms): 3 to 1,124 s each on 16 vCPUs (AMD EPYC).", "HSE06 single point in our DFT code, 5 runs (190 atoms): 839 to 3,968 s each on 60 vCPUs (AMD EPYC, Intel Xeon).", "r²SCAN relaxation in our DFT code, 4 runs (380 atoms): 368 to 548 s each on 32 vCPUs (AMD EPYC).", "r²SCAN single point in our DFT code, 4 runs (380 atoms): 301 to 540 s each on 32 vCPUs (AMD EPYC).", "r²SCAN band edges of a bulk crystal in our DFT code, 2 runs (2 atoms): 5 s each on 16 vCPUs (AMD EPYC).", "HSE06 band edges of a bulk crystal in our DFT code (2 atoms): 7 s on 16 vCPUs (AMD EPYC)."]}